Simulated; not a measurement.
{"formula": "Ca2CuAuAs2", "space_group": "P-6m2", "property": "optical response and colour of a metal", "method": {"name": "r²SCAN", "program": "dft", "known_error": "In our tests on 21 metals, its reflectance near 633 nm missed the measured one by 4 percentage points in the median, but by 19 to 28 in copper, TiN and AuAl₂, and in an earlier test by 38 in VN."}, "notes": ["The spectrum is that of independent particles, without local fields or spin–orbit coupling. The free electrons' damping isn't calculated, but taken as 0.1 eV. The transitions between bands are smeared by 0.1 eV, and their lifetimes, which would smooth peaks and dips, are left out.", "A reflectance is a flat surface's at normal incidence, and the colour is that of its mirror reflection in daylight. They and ε are means over polarisations. The film is free-standing and has that mean ε, and the sunlight is AM1.5G. The sphere is far smaller than the wavelength, and a value for a range is a mean over photon energy."], "caution": "Some of these results are doubtful; see the notes after them.", "structure": {"cell": {"a": 4.306, "c": 7.939}, "sites": [["Ca", "2g", 0, 0, 0.2469], ["Cu", "1c", "1/3", "2/3", 0], ["Au", "1f", "2/3", "1/3", 0.5], ["As", "1d", "1/3", "2/3", 0.5], ["As", "1e", "2/3", "1/3", 0]], "relaxed_in": "r²SCAN", "starting_structure": "a calculated one from the Open Quantum Materials Database"}, "values": {"unscreened_plasma_energy_of_free_electrons_eV": null, "polarisation_of_plasmon_and_onset": "none, as they are those of the mean ε", "lowest_plasmon_eV": null, "interband_onset_eV": null, "reflectance_percent": {"450 nm": 47, "550 nm": 49, "633 nm": 48, "650 nm": 46}, "permittivity_at_633_nm": {"ε1": 25, "ε2": 14}, "interband_ε2": {"0.5 eV": 9.0, "0.75 eV": 7.1, "1 eV": 4.7, "1.25 eV": 4.1, "1.5 eV": 5.4, "2 eV": 17, "3 eV": 16, "5 eV": 6.7}, "colour_CIELAB": {"L*": 75, "a*": -1, "b*": 2, "C*": 2}, "sunlight_absorbed_by_an_opaque_piece_percent": 58, "daylight_through_a_10_nm_film_percent": 21, "width_of_hyperbolic_range_eV": 0.0, "absorption_of_a_small_sphere_in_water_um2_per_um3": {"400 to 700 nm": 10, "700 to 1350 nm": 1.7}, "mean_interband_ε2_from_800_to_2500_nm": 5.9}, "ground_state": {"method": "r²SCAN", "program": "dft", "energy_above_hull_meV_per_atom": 27, "magnetic_order": "none"}, "notes_on_the_results": {"notes": ["In this method it is a semimetal, whose few free carriers depend on how the Fermi level is smeared. Their plasma energy comes out about 0.7 eV (0.8 across c and 0.3 along c), which is too rough to count as a value, and the plasmon gets none either.", "Up to 8 eV, the mean ε₂ of the transitions between bands has a local peak of 21 at 2.2 eV. It is already over 1 at 0.3 eV, the lowest energy that is looked at, so no onset is given.", "At 633 nm, depending on the polarisation, it reflects 45% across c and 52% along c, a contrast of 7 points.", "The absorption of a small sphere of it in water has no strong, clear peak between 0.5 and 5 eV, but rises to 59 μm² per μm³ by 5 eV. The sphere's plasmon needs ε₁ near −3.5 and a small ε₂.", "From 4.88 eV to 6.40 eV, ε₁ is negative for one polarisation and positive for another, and that is the widest of several such stretches. But to count as hyperbolic it has to be larger in size than ε₂ in both, and no such range is 0.05 eV wide. Within that stretch it comes nearest at 5.56 eV, where ε is −1.6 + 6.7i across c and 3.5 + 4.8i along c.", "The remaining notes are on the crystal's structure and ground state.", "The crystal's relaxation began in space group P3m1 with 6 atoms in the primitive cell, and ended within 0.03 Å of the higher symmetry of space group P-6m2."]}, "run_times": {"this_property": ["r²SCAN single point with independent-particle optics (6 atoms, 576 k-points, 92 bands, k·p interpolation between the k-points): 76 s on 4 vCPUs (AMD EPYC)."]}}